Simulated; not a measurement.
{"formula": "Ti8AlGe2", "space_group": "C2/m", "property": "electric field gradients and quadrupole couplings", "method": {"name": "r²SCAN", "program": "dft", "known_error": "In our tests on 74 crystals, none a known magnet or with a U, 83 quadrupole couplings lay typically 10% from the measured ones, but small ones can be far off, and in four salts with nearly degenerate d orbitals Fe's Mössbauer splittings were mostly 1.6 to 3 times too large."}, "notes": ["The gradients are for atoms at rest. Vzz is the tensor's principal value of largest size. A coupling is the size of eQVzz/h, for the isotope's tabulated quadrupole moment Q (Stone, IAEA, INDC(NDS)-0833, 2021). A site's number counts its element's sites in the structure's order.", "The gradients are those of the magnetic state, whose order, uneven filling of the orbitals or slight distortion can give a site a gradient or an asymmetry that the structure's symmetry forbids. Where it makes a site's atoms differ, the largest is given. An NQR line leaves out the hyperfine field of that order, which would split it.", "The remaining notes are on the crystal's structure and ground state.", "r²SCAN can give a metal moments that are too large, or that the real one lacks, and can choose the wrong order."], "caution": "Some of these results are doubtful; see the notes after them.", "values": {"sites": {"Ti1": {"Vzz_1e21_V_per_m2": 3.13, "asymmetry": 0.46, "isotope": "49Ti", "quadrupole_coupling_size_MHz": 18.7, "highest_NQR_line_MHz": 3.92}, "Ti2": {"Vzz_1e21_V_per_m2": -1.37, "asymmetry": 0.32, "isotope": "49Ti", "quadrupole_coupling_size_MHz": 8.2, "highest_NQR_line_MHz": 1.74}, "Ti3": {"Vzz_1e21_V_per_m2": -4.57, "asymmetry": 0.2, "isotope": "49Ti", "quadrupole_coupling_size_MHz": 27.3, "highest_NQR_line_MHz": 5.82}, "Ti4": {"Vzz_1e21_V_per_m2": -0.94, "asymmetry": 0.12, "isotope": "49Ti", "quadrupole_coupling_size_MHz": 5.61, "highest_NQR_line_MHz": 1.2}, "Al": {"Vzz_1e21_V_per_m2": -1.43, "asymmetry": 0.98, "isotope": "27Al", "quadrupole_coupling_size_MHz": 5.05, "highest_NQR_line_MHz": 1.34}, "Ge": {"Vzz_1e21_V_per_m2": 5.3, "asymmetry": 0.56, "isotope": "73Ge", "quadrupole_coupling_size_MHz": 25.1, "highest_NQR_line_MHz": 4.08}}}, "structure": {"cell": {"a": 13.914, "b": 4.307, "c": 6.918, "beta": 118.34}, "sites": [["Ti", "4i", 0.093, 0, 0.4472], ["Ti", "4i", 0.1797, 0, 0.9055], ["Ti", "4i", 0.3398, 0, 0.7712], ["Ti", "4i", 0.4681, 0, 0.2511], ["Al", "2a", 0, 0, 0], ["Ge", "4i", 0.299, 0, 0.3432]], "relaxed_in": "r²SCAN", "starting_structure": "a calculated one from the Alexandria database"}, "ground_state": {"method": "r²SCAN", "program": "dft", "energy_above_hull_meV_per_atom": 77, "magnetic_order": "antiferromagnetic"}, "notes_on_the_results": {"notes": ["By Löwdin's projections, Al's p orbital along the axis of Vzz holds 1.00 electrons, and the two across it 0.92 each on average. These counts move charge from anions to cations, so they compare only between sites with like neighbours, and to about 0.03 electron. In our tests an imbalance of under 0.2 electron followed the gradient poorly.", "At Ti1, Ti2, Ti3, Ti4 and Ge, a coarser mesh of k-points may change the gradient by up to a quarter, or by 0.04 × 10²¹ V/m² where it is small.", "Where the asymmetry is near 1, Vzz's sign and axis say little."]}, "run_times": {"this_property": ["r²SCAN single point with electric field gradients, 2 runs (22 atoms, spin-polarised): 44 s (240 k-points) and 2.2 min (504 k-points) on 16 vCPUs (AMD EPYC).", "r²SCAN single point (22 atoms, 240 k-points, spin-polarised): 56 s on 16 vCPUs (AMD EPYC).", "Together these used 62 vCPU-minutes."]}}